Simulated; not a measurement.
{"material": "amorphous Ba₀.₇Zr₀.₃O₁.₃ on Si", "family": "amorphous insulators on silicon, germanium and other cubic channels", "design": {"channel": "Si", "host": "Ba", "guest": "Zr", "share": 0.3, "nitrogen": 0}, "what": "one cell of amorphous Ba₀.₇Zr₀.₃O₁.₃", "formula": "Ba28Zr12O52", "method": "Quenched from the melt with the learned potential PET-MAD, which also gave the vibrations, and relaxed with its cell in r²SCAN (our DFT code). The gap with vibrations is from one snapshot, so its difference from the gap at rest is noisy. A gap is at Γ. It passes over one filled level for every 20 anions, and up to as many empty ones that are spread over fewer than ten atoms. The optical permittivity is from r²SCAN in VASP.", "check_against_measurements": {"summary": "This method failed its check, against internal photoemission from one group on 12 channels and photoemission from seven groups on silicon. Between channels, a change in the insulator's conduction edge over the channel's valence edge was 0.68 eV off (root mean square), where 0.5 was allowed and predicting no change gives 0.70. A change of insulator was 0.69 eV off for electrons, against 0.64, and 0.87 for holes, against 0.92. Without silica, both were about twice as far off as predicting no change. Against internal photoemission, the conduction edges of insulators other than silica lay 0.5 eV too low on silicon, on average, and 0.5 eV too high on germanium. Barriers for holes were 0.7 eV too high on average, and Al₂O₃'s and HfO₂'s on silicon 0.9 to 2.3 eV too high. Nine of the alloy channels weren't compared, SiGe among them. The channel's gap, which the barrier for electrons subtracts, is unchecked, as are the density, the permittivity and the bonds.", "properties": {}}, "caveats": ["By our own rule, a cell is partly crystallised if its cations' strongest Bragg peak is over half a perfect crystal's. Glassy ones have 0.15 to 0.4 of it, and some lie between.", "The hybrid's gaps of these glasses can miss those of real films by about 2 eV either way. Silica's is 9.9 eV against a measured 8.9 (Afanas'ev and Stesmans, 2000)."], "quench_ps": 13.8, "partly_crystallised": false, "density_g_cm3": 4.931, "optical_permittivity_zz": 3.436, "gap_ev": {"r2scan": 2.975, "hse06": 3.758, "dielectric_dependent_pbe0": 4.803, "dielectric_dependent_pbe0_with_vibrations": 4.896}, "cations": {"Ba": {"anions_around": 5.429, "median_bond_angstrom": 2.685}, "Zr": {"anions_around": 5.25, "median_bond_angstrom": 2.073}}, "largest_force_left_ev_angstrom": 0.038, "structure_from_learned_potential": {"lattice_angstrom": [[12.564, 0.0, 0.0], [0.0, 12.564, 0.0], [0.0, 0.0, 12.564]], "sites_fractional": [["Ba", 0.928, 0.2184, 0.9444], ["Ba", 0.6886, 0.1388, 0.4432], ["O", 0.7787, 0.3471, 0.8744], ["O", 0.271, 0.9337, 0.4864], ["Ba", 0.3328, 0.9783, 0.7087], ["O", 0.7734, 0.9658, 0.5921], ["Zr", 0.2101, 0.4448, 0.4462], ["O", 0.2859, 0.1653, 0.6986], ["Ba", 0.702, 0.3961, 0.6881], ["Zr", 0.1945, 0.2908, 0.7246], ["O", 0.0285, 0.0059, 0.4905], ["O", 0.7717, 0.2288, 0.6045], ["Ba", 0.6913, 0.0572, 0.7506], ["Zr", 0.0501, 0.6463, 0.4678], ["O", 0.5022, 0.4131, 0.639], ["O", 0.1312, 0.9228, 0.6893], ["O", 0.8263, 0.2333, 0.302], ["Ba", 0.6158, 0.8369, 0.5531], ["O", 0.302, 0.7024, 0.2118], ["O", 0.5451, 0.2774, 0.363], ["Zr", 0.9561, 0.6541, 0.9562], ["O", 0.1263, 0.2834, 0.8668], ["O", 0.5433, 0.7231, 0.087], ["O", 0.7251, 0.4962, 0.4388], ["O", 0.7996, 0.4291, 0.1198], ["O", 0.7817, 0.1168, 0.0732], ["O", 0.4787, 0.8494, 0.4021], ["O", 0.3459, 0.5463, 0.5126], ["Zr", 0.8592, 0.1018, 0.2075], ["O", 0.4156, 0.632, 0.7326], ["Ba", 0.104, 0.9511, 0.9073], ["Ba", 0.3188, 0.7252, 0.4222], ["Zr", 0.7885, 0.471, 0.9656], ["Ba", 0.6718, 0.3006, 0.1867], ["Ba", 0.9059, 0.3706, 0.4692], ["Ba", 0.8008, 0.9203, 0.9863], ["O", 0.2555, 0.4429, 0.759], ["O", 0.1745, 0.9169, 0.0955], ["O", 0.5022, 0.0367, 0.535], ["Zr", 0.7931, 0.6191, 0.5169], ["O", 0.0942, 0.5093, 0.5445], ["Ba", 0.7775, 0.6034, 0.2446], ["Ba", 0.9334, 0.105, 0.6486], ["O", 0.7015, 0.6748, 0.6373], ["O", 0.448, 0.0196, 0.2578], ["O", 0.8155, 0.6179, 0.8824], ["O", 0.8573, 0.501, 0.6158], ["O", 0.2943, 0.8775, 0.8752], ["O", 0.164, 0.729, 0.5697], ["Ba", 0.5293, 0.4762, 0.4104], ["Ba", 0.2262, 0.7186, 0.7641], ["O", 0.0594, 0.2769, 0.6436], ["O", 0.6788, 0.8753, 0.8251], ["O", 0.1726, 0.586, 0.3582], ["O", 0.3287, 0.1435, 0.406], ["O", 0.1097, 0.3393, 0.3773], ["O", 0.8776, 0.0451, 0.8374], ["Zr", 0.1256, 0.8854, 0.5334], ["O", 0.095, 0.6239, 0.878], ["Ba", 0.8618, 0.8114, 0.7228], ["Zr", 0.3744, 0.4993, 0.66], ["O", 0.7434, 0.0114, 0.2914], ["Ba", 0.0055, 0.4805, 0.7354], ["Ba", 0.8771, 0.8881, 0.4014], ["Zr", 0.4083, 0.9971, 0.4117], ["O", 0.0757, 0.7983, 0.3932], ["Zr", 0.2708, 0.5481, 0.212], ["O", 0.3235, 0.4318, 0.3151], ["O", 0.7281, 0.7367, 0.4076], ["O", 0.2704, 0.3474, 0.5647], ["Ba", 0.1294, 0.0521, 0.2198], ["O", 0.3708, 0.5124, 0.0822], ["Ba", 0.1521, 0.1732, 0.4847], ["O", 0.9532, 0.4765, 0.965], ["Ba", 0.6075, 0.6827, 0.8249], ["O", 0.1387, 0.5235, 0.139], ["O", 0.998, 0.1839, 0.143], ["O", 0.9289, 0.7212, 0.552], ["O", 0.9179, 0.6797, 0.1065], ["Ba", 0.0834, 0.7574, 0.1948], ["Ba", 0.4388, 0.235, 0.5612], ["Ba", 0.3939, 0.2391, 0.2537], ["Ba", 0.9943, 0.386, 0.1942], ["O", 0.5842, 0.5065, 0.2136], ["Ba", 0.5983, 0.8719, 0.2459], ["O", 0.9576, 0.8106, 0.9108], ["O", 0.9267, 0.5782, 0.3862], ["O", 0.6225, 0.5194, 0.9712], ["Zr", 0.5239, 0.5679, 0.0861], ["Ba", 0.3571, 0.8491, 0.0654], ["O", 0.9553, 0.9714, 0.22], ["Ba", 0.1913, 0.4581, 0.9554]]}, "structure_after_r2scan": {"lattice_angstrom": [[12.583, 0.043, -0.233], [0.043, 12.507, 0.381], [-0.233, 0.381, 12.367]], "sites_fractional": [["Ba", 0.9244, 0.2162, 0.9428], ["Ba", 0.6929, 0.1398, 0.449], ["O", 0.7775, 0.3597, 0.8788], ["O", 0.2706, 0.9366, 0.4811], ["Ba", 0.3431, 0.9672, 0.7044], ["O", 0.7814, 0.9641, 0.5926], ["Zr", 0.2036, 0.4474, 0.4387], ["O", 0.2914, 0.1547, 0.7013], ["Ba", 0.7009, 0.3922, 0.6842], ["Zr", 0.1998, 0.2788, 0.7283], ["O", 0.0296, 0.0095, 0.4737], ["O", 0.7789, 0.223, 0.6149], ["Ba", 0.7074, 0.0455, 0.7639], ["Zr", 0.0458, 0.6494, 0.4667], ["O", 0.4975, 0.414, 0.6414], ["O", 0.133, 0.9251, 0.6834], ["O", 0.8243, 0.2336, 0.2986], ["Ba", 0.6219, 0.8429, 0.5563], ["O", 0.2993, 0.7151, 0.2125], ["O", 0.5394, 0.2816, 0.3687], ["Zr", 0.9905, 0.631, 0.9767], ["O", 0.1367, 0.2608, 0.8735], ["O", 0.5459, 0.728, 0.1016], ["O", 0.7178, 0.4997, 0.4408], ["O", 0.7942, 0.4399, 0.1286], ["O", 0.769, 0.1302, 0.0685], ["O", 0.4749, 0.8529, 0.4048], ["O", 0.3406, 0.5417, 0.5007], ["Zr", 0.8488, 0.103, 0.2028], ["O", 0.4042, 0.6308, 0.7217], ["Ba", 0.1146, 0.9683, 0.9003], ["Ba", 0.3148, 0.7291, 0.4227], ["Zr", 0.7939, 0.4802, 0.9686], ["Ba", 0.6648, 0.3062, 0.1856], ["Ba", 0.9066, 0.3716, 0.4727], ["Ba", 0.8377, 0.8824, 0.0025], ["O", 0.2632, 0.4258, 0.7671], ["O", 0.1769, 0.9389, 0.0986], ["O", 0.5039, 0.0366, 0.5348], ["Zr", 0.7909, 0.6198, 0.5154], ["O", 0.0936, 0.5069, 0.541], ["Ba", 0.7656, 0.6103, 0.2396], ["Ba", 0.942, 0.0894, 0.6477], ["O", 0.704, 0.6683, 0.6392], ["O", 0.4447, 0.0315, 0.2532], ["O", 0.847, 0.6163, 0.8842], ["O", 0.8573, 0.4965, 0.6171], ["O", 0.3043, 0.8798, 0.8803], ["O", 0.1627, 0.728, 0.5726], ["Ba", 0.5232, 0.4801, 0.4076], ["Ba", 0.2211, 0.7197, 0.7779], ["O", 0.0618, 0.2672, 0.6465], ["O", 0.6959, 0.8572, 0.8258], ["O", 0.1584, 0.5926, 0.3451], ["O", 0.3272, 0.1497, 0.4011], ["O", 0.1009, 0.3413, 0.3784], ["O", 0.8972, 0.0285, 0.8472], ["Zr", 0.1271, 0.8863, 0.5285], ["O", 0.0995, 0.5906, 0.8644], ["Ba", 0.8732, 0.788, 0.7371], ["Zr", 0.3667, 0.495, 0.6568], ["O", 0.7384, 0.0168, 0.2965], ["Ba", 0.0059, 0.4651, 0.7397], ["Ba", 0.8735, 0.8874, 0.4028], ["Zr", 0.4078, 0.0025, 0.4081], ["O", 0.0726, 0.8043, 0.3891], ["Zr", 0.2527, 0.569, 0.1985], ["O", 0.3014, 0.4377, 0.2969], ["O", 0.7202, 0.7438, 0.405], ["O", 0.2686, 0.3467, 0.5654], ["Ba", 0.1171, 0.049, 0.2346], ["O", 0.3603, 0.5333, 0.0766], ["Ba", 0.1562, 0.1726, 0.488], ["O", 0.96, 0.4548, 0.9871], ["Ba", 0.6005, 0.6802, 0.8132], ["O", 0.1209, 0.5753, 0.1027], ["O", 0.9892, 0.1845, 0.1462], ["O", 0.9283, 0.7193, 0.5538], ["O", 0.9046, 0.6861, 0.1021], ["Ba", 0.0709, 0.777, 0.1871], ["Ba", 0.4405, 0.2345, 0.5608], ["Ba", 0.3902, 0.2512, 0.2466], ["Ba", 0.9836, 0.3822, 0.1942], ["O", 0.5746, 0.4999, 0.2093], ["Ba", 0.5974, 0.8781, 0.2497], ["O", 0.0082, 0.7893, 0.9259], ["O", 0.9169, 0.5878, 0.3889], ["O", 0.6258, 0.535, 0.9732], ["Zr", 0.518, 0.5774, 0.0817], ["Ba", 0.3597, 0.8688, 0.0765], ["O", 0.9358, 0.9613, 0.1979], ["Ba", 0.201, 0.4359, 0.9603]]}, "run_times": ["r²SCAN and HSE06 on the channel's crystal in our DFT code (8 atoms): 26 s on 16 vCPUs (Intel Xeon).", "melt, quench and vibrations of the glass with PET-MAD, 6 runs (92 atoms): 1,248 to 2,220 s each on 4 vCPUs (AMD EPYC, Intel Xeon).", "r²SCAN relaxation of the glass in our DFT code, 6 runs (92 atoms): 288 to 543 s each on 16 vCPUs (AMD EPYC, Intel Xeon).", "levels of the glass in our DFT code, once with HSE06 and twice with dielectric-dependent PBE0, 6 runs (92 atoms): 293 to 688 s each on 16 vCPUs (AMD EPYC, Intel Xeon).", "melt and quench of the insulator on the channel with PET-MAD, 10 runs (205 atoms): 508 to 1,392 s each on 16 vCPUs (AMD EPYC, Intel Xeon).", "r²SCAN relaxation of the stack in our DFT code, 10 runs (205 atoms): 138 to 370 s each on 16 vCPUs (AMD EPYC, Intel Xeon)."]}